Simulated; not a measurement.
{"material": "amorphous Al₀.₉Y₀.₁O₀.₉₁N₀.₃₉ on 4H-SiC", "family": "amorphous insulators on GaN and silicon carbide", "design": {"channel": "4H-SiC", "host": "Al", "guest": "Y", "share": 0.1, "nitrogen": 0.3}, "what": "one cell of amorphous Al₀.₉Y₀.₁O₀.₉₁N₀.₃₉", "formula": "Al50Y6N22O51", "method": "Quenched from the melt with the learned potential PET-MAD, which also gave the vibrations, and relaxed with its cell in r²SCAN (our DFT code). The gap with vibrations is from one snapshot, so its difference from the gap at rest is noisy. A gap is at Γ. It passes over one filled level for every 20 anions, and up to as many empty ones that are spread over fewer than ten atoms. Our DFT code is version 0.2.0, and VASP is version 6.6.1, in our patched build r10. PET-MAD gives forces in two ways, as the gradient of its energy and by a quicker direct prediction, which needn't agree with it. This cell was quenched with the gradient, and the glasses in the method's own check against measurements with the direct forces. The optical permittivity is from r²SCAN in VASP.", "check_against_measurements": {"summary": "Barriers for holes were compared with 18 photoemission values from three groups, mostly of simple oxides on GaN. A change of insulator within one group's values was 0.63 eV off, against 1.03 eV for predicting no change, but among the metal oxides alone it was hardly better than predicting no change. Barriers for electrons failed the same check (1.6 eV off, no better than no change), and oxynitrides, the interface's own dipole and the other properties are unchecked.", "properties": {"barrier for holes": {"bar": "missed, with an error in a change of 0.63 eV, where 0.5 was allowed and predicting no change gives 1.03", "least_change_taken_as_resolved": "0.65 eV"}}, "failed": {"barrier for electrons": "an error in a change of 1.63 eV, against a bar of 0.50 and 1.60 for predicting no change"}}, "known_limit": "Against 12 measured cases on GaN and SiC, ten of this method's conduction edges were within about 0.8 eV, as often high as low. MgO's was about 3 eV too low, and that of an oxide of Al and Ti 1.5 eV too high. So a change in the barrier for electrons between insulators was no better than predicting none.", "caveats": ["By our own rule, a cell is partly crystallised if its cations' strongest Bragg peak is over half a perfect crystal's. Glassy ones have 0.15 to 0.4 of it, and some lie between.", "The hybrid's gaps of these glasses can miss those of real films by about 2 eV either way. Silica's is 9.9 eV against a measured 8.9 (Afanas'ev and Stesmans, 2000), and MgO's barriers on GaN are 2.3 eV for holes and 0.1 for electrons, against a measured 1.2 and 2.8 (Supardan and colleagues, 2019)."], "quench_ps": 13.8, "partly_crystallised": false, "density_g_cm3": 3.405, "optical_permittivity_zz": 3.439, "gap_ev": {"r2scan": 3.414, "hse06": 4.26, "dielectric_dependent_pbe0": 5.347, "dielectric_dependent_pbe0_with_vibrations": 5.142}, "cations": {"Al": {"anions_around": 4.34, "median_bond_angstrom": 1.841}, "Y": {"anions_around": 7.333, "median_bond_angstrom": 2.417}}, "largest_force_left_ev_angstrom": 0.02, "structure_from_learned_potential": {"lattice_angstrom": [[11.385, 0.0, 0.0], [0.0, 11.385, 0.0], [0.0, 0.0, 11.385]], "sites_fractional": [["O", 0.3297, 0.8293, 0.7628], ["Al", 0.8994, 0.4961, 0.0114], ["O", 0.89, 0.3314, 0.3188], ["Al", 0.8644, 0.3583, 0.761], ["O", 0.8347, 0.1943, 0.5211], ["O", 0.2112, 0.0356, 0.6213], ["O", 0.3154, 0.0427, 0.1888], ["O", 0.6002, 0.8057, 0.5941], ["Al", 0.3651, 0.6397, 0.2564], ["Al", 0.8077, 0.0579, 0.0555], ["O", 0.5011, 0.4383, 0.724], ["O", 0.2083, 0.2479, 0.3174], ["N", 0.503, 0.6105, 0.164], ["O", 0.3991, 0.6678, 0.9273], ["Al", 0.3523, 0.3641, 0.8606], ["O", 0.2376, 0.0293, 0.406], ["Al", 0.4851, 0.566, 0.0097], ["O", 0.8287, 0.514, 0.1557], ["Al", 0.3934, 0.8535, 0.9031], ["Al", 0.4215, 0.3394, 0.6197], ["Al", 0.7651, 0.2764, 0.213], ["Al", 0.2942, 0.8904, 0.1551], ["Al", 0.7375, 0.8213, 0.6767], ["Al", 0.6541, 0.5191, 0.1602], ["Al", 0.4825, 0.4699, 0.3825], ["Al", 0.0993, 0.039, 0.5006], ["N", 0.8568, 0.7611, 0.5576], ["Al", 0.0194, 0.9157, 0.3237], ["Al", 0.0115, 0.7175, 0.8887], ["Al", 0.5374, 0.2378, 0.3702], ["O", 0.6785, 0.7548, 0.3463], ["N", 0.2941, 0.2623, 0.5573], ["O", 0.259, 0.4605, 0.776], ["O", 0.7495, 0.7631, 0.0636], ["Al", 0.225, 0.6125, 0.7279], ["O", 0.6174, 0.2838, 0.9261], ["O", 0.7, 0.037, 0.9389], ["O", 0.0583, 0.0714, 0.8182], ["N", 0.6857, 0.1972, 0.3251], ["Al", 0.8723, 0.8408, 0.1177], ["Al", 0.8135, 0.8138, 0.4019], ["N", 0.0971, 0.6259, 0.5981], ["N", 0.0339, 0.3745, 0.7513], ["O", 0.4555, 0.0011, 0.8543], ["Al", 0.5891, 0.3098, 0.7748], ["Al", 0.3181, 0.335, 0.247], ["Al", 0.3353, 0.1125, 0.5069], ["Al", 0.1178, 0.58, 0.4317], ["O", 0.6768, 0.5721, 0.549], ["Al", 0.8236, 0.0407, 0.5555], ["O", 0.2293, 0.3763, 0.133], ["O", 0.4359, 0.4119, 0.9877], ["O", 0.3742, 0.8088, 0.2652], ["O", 0.8285, 0.4095, 0.9082], ["Y", 0.5426, 0.9206, 0.4612], ["N", 0.4684, 0.6288, 0.4184], ["Y", 0.162, 0.213, 0.7271], ["O", 0.5581, 0.9804, 0.2631], ["O", 0.3517, 0.6299, 0.6425], ["Y", 0.5895, 0.8013, 0.1704], ["Al", 0.8292, 0.604, 0.5534], ["O", 0.656, 0.3652, 0.1342], ["Al", 0.7374, 0.676, 0.9328], ["Al", 0.5516, 0.0166, 0.9742], ["Al", 0.7364, 0.0894, 0.795], ["O", 0.505, 0.8773, 0.0207], ["N", 0.9247, 0.7996, 0.2716], ["O", 0.8815, 0.4751, 0.6212], ["N", 0.7944, 0.9756, 0.7053], ["Al", 0.4687, 0.1034, 0.7426], ["O", 0.4292, 0.0248, 0.6127], ["O", 0.718, 0.3545, 0.697], ["O", 0.34, 0.4719, 0.3149], ["O", 0.7649, 0.9669, 0.1751], ["N", 0.048, 0.4363, 0.027], ["N", 0.4086, 0.2469, 0.7655], ["O", 0.0681, 0.2068, 0.5153], ["O", 0.0919, 0.8631, 0.4699], ["Al", 0.1437, 0.5044, 0.1431], ["O", 0.8886, 0.6261, 0.9256], ["N", 0.1459, 0.6252, 0.8731], ["N", 0.5237, 0.3511, 0.4865], ["Al", 0.1207, 0.4513, 0.8706], ["Al", 0.7057, 0.0404, 0.2994], ["O", 0.4566, 0.1091, 0.4066], ["O", 0.9205, 0.9609, 0.0219], ["Al", 0.4567, 0.0983, 0.2158], ["O", 0.0152, 0.7683, 0.0468], ["O", 0.5164, 0.1297, 0.0697], ["N", 0.0118, 0.823, 0.7662], ["N", 0.0185, 0.0734, 0.3418], ["Al", 0.237, 0.8549, 0.3825], ["Al", 0.3131, 0.9191, 0.6463], ["Al", 0.909, 0.488, 0.2882], ["O", 0.6433, 0.5638, 0.9948], ["Al", 0.0361, 0.4724, 0.6239], ["O", 0.6384, 0.4954, 0.3252], ["Al", 0.2492, 0.6925, 0.9846], ["Al", 0.6268, 0.6288, 0.4125], ["Al", 0.0865, 0.7413, 0.1834], ["N", 0.829, 0.2084, 0.0868], ["N", 0.7487, 0.9638, 0.4349], ["N", 0.6893, 0.7217, 0.7927], ["Al", 0.1318, 0.2887, 0.0479], ["Al", 0.9617, 0.9721, 0.7405], ["O", 0.1062, 0.433, 0.4826], ["N", 0.2616, 0.858, 0.0005], ["Al", 0.1712, 0.0993, 0.2575], ["N", 0.2224, 0.6434, 0.1409], ["N", 0.1529, 0.8809, 0.2384], ["Y", 0.7293, 0.3648, 0.5057], ["Y", 0.1014, 0.9852, 0.9817], ["O", 0.3384, 0.8412, 0.509], ["Al", 0.7709, 0.2764, 0.9578], ["Al", 0.1785, 0.2988, 0.4606], ["O", 0.8619, 0.5588, 0.4107], ["O", 0.2088, 0.2981, 0.911], ["Y", 0.5512, 0.6321, 0.6935], ["Al", 0.3507, 0.6835, 0.5027], ["O", 0.8324, 0.2062, 0.8272], ["O", 0.234, 0.6771, 0.3933], ["Al", 0.5315, 0.2923, 0.0679], ["Al", 0.944, 0.2026, 0.4094], ["Al", 0.0156, 0.7735, 0.6082], ["O", 0.123, 0.1446, 0.1039], ["N", 0.4568, 0.2668, 0.2282], ["O", 0.0585, 0.5429, 0.2781], ["O", 0.9753, 0.0093, 0.5883], ["O", 0.6131, 0.151, 0.7265]]}, "structure_after_r2scan": {"lattice_angstrom": [[11.479, 0.142, 0.144], [0.142, 11.399, 0.018], [0.144, 0.018, 11.208]], "sites_fractional": [["O", 0.3669, 0.8273, 0.756], ["Al", 0.9, 0.4936, 0.0108], ["O", 0.8887, 0.3303, 0.3212], ["Al", 0.8596, 0.3594, 0.7595], ["O", 0.8338, 0.1928, 0.5234], ["O", 0.2139, 0.0311, 0.6241], ["O", 0.3188, 0.0437, 0.1872], ["O", 0.6009, 0.8117, 0.6012], ["Al", 0.3598, 0.6401, 0.2545], ["Al", 0.8089, 0.0586, 0.0531], ["O", 0.488, 0.4424, 0.7389], ["O", 0.209, 0.2464, 0.3172], ["N", 0.5004, 0.6035, 0.1665], ["O", 0.4057, 0.6606, 0.9224], ["Al", 0.362, 0.3745, 0.8507], ["O", 0.2381, 0.029, 0.4056], ["Al", 0.4884, 0.5612, 0.0099], ["O", 0.8271, 0.5104, 0.1571], ["Al", 0.4008, 0.8624, 0.9023], ["Al", 0.4132, 0.3425, 0.6196], ["Al", 0.7657, 0.2758, 0.2144], ["Al", 0.2982, 0.8939, 0.1479], ["Al", 0.7383, 0.822, 0.6802], ["Al", 0.6546, 0.5151, 0.1606], ["Al", 0.4802, 0.4734, 0.3788], ["Al", 0.1008, 0.0378, 0.5037], ["N", 0.8563, 0.7577, 0.5591], ["Al", 0.0201, 0.9184, 0.3239], ["Al", 0.0153, 0.7152, 0.8883], ["Al", 0.5349, 0.2412, 0.3715], ["O", 0.6798, 0.7533, 0.3489], ["N", 0.2919, 0.2601, 0.5578], ["O", 0.254, 0.4512, 0.7591], ["O", 0.7507, 0.7626, 0.0677], ["Al", 0.2153, 0.6018, 0.7168], ["O", 0.6158, 0.2815, 0.9253], ["O", 0.6997, 0.0384, 0.9414], ["O", 0.0585, 0.0696, 0.8196], ["N", 0.6832, 0.1977, 0.3275], ["Al", 0.8716, 0.8417, 0.1173], ["Al", 0.8144, 0.8107, 0.4018], ["N", 0.0935, 0.6208, 0.594], ["N", 0.0304, 0.3736, 0.7531], ["O", 0.4591, 0.0086, 0.8575], ["Al", 0.5846, 0.3091, 0.7729], ["Al", 0.3161, 0.339, 0.2502], ["Al", 0.3338, 0.1109, 0.5058], ["Al", 0.1248, 0.5757, 0.4285], ["O", 0.6678, 0.5756, 0.5581], ["Al", 0.8244, 0.039, 0.5574], ["O", 0.2293, 0.3796, 0.1349], ["O", 0.4354, 0.4121, 0.9886], ["O", 0.3725, 0.8087, 0.2592], ["O", 0.8251, 0.4112, 0.9097], ["Y", 0.5461, 0.9178, 0.4626], ["N", 0.4702, 0.6323, 0.4135], ["Y", 0.162, 0.2135, 0.7304], ["O", 0.5618, 0.9779, 0.2626], ["O", 0.3431, 0.6295, 0.6386], ["Y", 0.585, 0.7943, 0.1738], ["Al", 0.8191, 0.6029, 0.5592], ["O", 0.6568, 0.3622, 0.1308], ["Al", 0.7409, 0.6751, 0.9351], ["Al", 0.553, 0.0188, 0.9782], ["Al", 0.7369, 0.092, 0.7954], ["O", 0.5039, 0.8796, 0.0242], ["N", 0.9309, 0.8007, 0.2714], ["O", 0.8772, 0.4743, 0.6249], ["N", 0.7968, 0.9727, 0.71], ["Al", 0.474, 0.1038, 0.7379], ["O", 0.4312, 0.0255, 0.6092], ["O", 0.7122, 0.3577, 0.6975], ["O", 0.3331, 0.4746, 0.3232], ["O", 0.7721, 0.9689, 0.1768], ["N", 0.0483, 0.4362, 0.0285], ["N", 0.4128, 0.2471, 0.7614], ["O", 0.0678, 0.2048, 0.5201], ["O", 0.0936, 0.8627, 0.468], ["Al", 0.1417, 0.5079, 0.1412], ["O", 0.8926, 0.6253, 0.9254], ["N", 0.151, 0.6205, 0.871], ["N", 0.5184, 0.3552, 0.4887], ["Al", 0.1217, 0.4461, 0.8689], ["Al", 0.7058, 0.0402, 0.3011], ["O", 0.4539, 0.1111, 0.4005], ["O", 0.918, 0.9578, 0.0121], ["Al", 0.456, 0.0995, 0.2223], ["O", 0.017, 0.7695, 0.0444], ["O", 0.5159, 0.1314, 0.0739], ["N", 0.0165, 0.8198, 0.7636], ["N", 0.0213, 0.0751, 0.343], ["Al", 0.2387, 0.8579, 0.3784], ["Al", 0.3206, 0.9177, 0.6457], ["Al", 0.9071, 0.4871, 0.2908], ["O", 0.6465, 0.5649, 0.9977], ["Al", 0.0305, 0.4697, 0.6223], ["O", 0.638, 0.4912, 0.3264], ["Al", 0.2553, 0.6913, 0.9769], ["Al", 0.628, 0.6255, 0.415], ["Al", 0.0884, 0.7476, 0.1806], ["N", 0.8312, 0.2072, 0.0859], ["N", 0.7506, 0.9622, 0.437], ["N", 0.6893, 0.7215, 0.7957], ["Al", 0.1366, 0.2912, 0.0502], ["Al", 0.9629, 0.9701, 0.7443], ["O", 0.1021, 0.4297, 0.4794], ["N", 0.2644, 0.8575, 0.9926], ["Al", 0.1727, 0.0996, 0.257], ["N", 0.2215, 0.6446, 0.1377], ["N", 0.1545, 0.8863, 0.2325], ["Y", 0.7245, 0.3653, 0.504], ["Y", 0.0996, 0.9854, 0.9855], ["O", 0.3391, 0.8419, 0.5053], ["Al", 0.7664, 0.2796, 0.9605], ["Al", 0.176, 0.2956, 0.4626], ["O", 0.8451, 0.5558, 0.4116], ["O", 0.2127, 0.3033, 0.9102], ["Y", 0.5381, 0.6484, 0.7099], ["Al", 0.3509, 0.6853, 0.4991], ["O", 0.8294, 0.2081, 0.8252], ["O", 0.2356, 0.6784, 0.3898], ["Al", 0.529, 0.2928, 0.0696], ["Al", 0.9458, 0.2029, 0.4126], ["Al", 0.0136, 0.7708, 0.6055], ["O", 0.1263, 0.1466, 0.1036], ["N", 0.4562, 0.2725, 0.23], ["O", 0.0555, 0.5422, 0.2806], ["O", 0.9755, 0.0079, 0.5897], ["O", 0.6167, 0.1498, 0.7204]]}, "run_times": ["r²SCAN and HSE06 on the channel's crystal in our DFT code (8 atoms): 8 s on 16 vCPUs (Intel Xeon).", "melt and quench of the insulator on the channel with PET-MAD, 10 runs (296 atoms): 1,371 to 2,612 s each on 16 vCPUs (AMD EPYC).", "r²SCAN relaxation of the stack in our DFT code, 10 runs (392 atoms): 145 to 282 s each on 16 vCPUs (AMD EPYC).", "melt, quench and vibrations of the glass with PET-MAD, on its energy's gradient, 6 runs (129 atoms): 4,105 to 6,930 s each on 4 vCPUs (AMD EPYC).", "r²SCAN relaxation of the glass in our DFT code, 6 runs (129 atoms): 96 to 263 s each on 16 vCPUs (AMD EPYC, Intel Xeon).", "levels of the glass in our DFT code, once with HSE06 and twice with dielectric-dependent PBE0, 6 runs (129 atoms): 146 to 419 s each on 16 vCPUs (AMD EPYC, Intel Xeon)."]}